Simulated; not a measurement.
{"formula": "Sc6GaSi2", "space_group": "Immm", "property": "Bader charges", "method": {"name": "r²SCAN, with Bader's analysis of the density", "program": "our DFT code", "known_error": "In our tests on over 100 crystals, our DFT code's and VASP's mean charges of an element differed by 0.01 e in the median, and by about 0.3 e at most, in perchlorates, where our DFT code's match a calculation with all the electrons."}, "notes": ["Sites are numbered by element in the order of the structure's list, and are given only where an element's atoms differ by 0.05 e or more.", "A Bader charge is not an oxidation state: in a salt it's usually smaller, and in an alloy it also counts how the atoms share the space.", "Our own script averages the atoms' charges, and gives any maximum of the density on a bond between two like atoms of a non-metal or metalloid to those atoms.", "Electrons between the atoms, as in an electride, count as an atom's unless the density has a maximum there."], "caution": "The crystal's structure or ground state is in some doubt; see the notes after the results.", "structure": {"cell": {"a": 8.711, "b": 8.849, "c": 9.576}, "sites": [["Sc", "8l", 0, 0.2944, 0.3244], ["Sc", "8m", 0.1959, 0, 0.2478], ["Sc", "8n", 0.1809, 0.2736, 0], ["Ga", "2a", 0, 0, 0], ["Ga", "2c", 0.5, 0.5, 0], ["Si", "4e", 0.3522, 0, 0], ["Si", "4j", 0.5, 0, 0.3773]], "relaxed_in": "r²SCAN", "starting_structure": "a calculated one from the Alexandria database"}, "values": {"mean_charges_e": {"Sc": 1.11, "Ga": -2.44, "Si": -2.12}, "charges_of_unlike_sites_e": {"Sc1": 1.22, "Sc2": 0.83, "Sc3": 1.29, "Ga1": -2.16, "Ga2": -2.72}, "mean_basin_volumes_Å3": {"Sc": 15.5, "Ga": 35.8, "Si": 27.9}}, "ground_state": {"method": "r²SCAN", "program": "our DFT code", "energy_above_hull_meV_per_atom": 36, "magnetic_order": "antiferromagnetic", "kind_of_order_is_decided_in_this_method": false}, "notes_on_the_results": {"notes": ["The remaining notes are on the crystal's structure and ground state.", "The magnetic order is undecided, since the lowest states are too close to rank with confidence. Only some starts reach its moments, and DFT often gives such a metal moments that the real one lacks, so this one's may not be real."]}, "run_times": {"this_property": ["Our DFT code, r²SCAN single point with Bader charges (36 atoms, 128 k-points, spin-polarised): 3.5 min on 16 vCPUs (AMD EPYC)."]}}